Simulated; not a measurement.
{"material": "Ir(111) on ZrSiO₄(100) (zircon structure)", "family": "metal films on oxides and halides", "design": {"metal": "Ir(111)", "substrate": "ZrSiO4(100)"}, "interface": "Ir(111) on ZrSiO₄(100) (zircon structure)", "metal_structure": "fcc", "model": "A clean film on a clean face, at 0 K. It is strained to a common cell with at least six of its atoms to a layer, and never to a smaller one or a multiple of that, even where the two lattices match, so it usually meets the face at many different sites. The work of adhesion is the work to part them, or twice the metal's surface energy if that is less. The contact angle follows from it by the Young–Dupré equation.", "method": "r²SCAN+rVV10 with PAW at 450 eV, in the DFT code. The learned potential PET-MAD searched for the face's reconstruction and the film's placing, and DFT relaxed the lowest that it found, with the ceramic's lower half held and the film's outer layers rigid. There is no dipole correction. Each material's crystal and surface energy, and an insulator's band edges, were calculated once beforehand, and aren't among this design's timed runs.", "check_against_measurements": {"summary": "The work of adhesion was compared with published wetting, mostly read at second hand (Harding 1970, Ogino 1973, Li 1992, Gladkikh 2015, and others). Nearly all is of liquid drops, whose works were divided by 0.78, the median ratio of the liquids' measured tensions to the calculated surface energies. On 46 pairs, changes were 0.73 J/m² off, against 0.84 for predicting none, but changes of substrate alone were no better than predicting none, and Fe, Co and Ni on silica came out about 1 J/m² too low. So the least change is supported only for a change of metal. A single contact angle, fitted to all pairs, does better, at 0.60. Pairs that reacted in the laboratory were left out, though some are allowed here, such as Ti on MgO. The angle was not scored, and the height and the barrier are unchecked. Three pairs that were found later, on Y₂O₃ and BaTiO₃, were missed by 0.4 to 0.6 J/m², and leave those figures nearly as they are. Only 16 of the listed crystals were compared, so the rest are unchecked, as are films of Sb, Bi and compounds.", "properties": {"work of adhesion": {"bar": "missed, with an error in a change of 0.73 J/m² where at most 0.45 was allowed, and 73% of signs right where 80% were needed", "least_change_taken_as_resolved": "0.8 J/m²"}}, "failed": {"a work of adhesion's change between two substrates": "an error in a change of 0.68 J/m², against a bar of 0.45 and 0.60 for predicting no change"}}, "warnings": ["To fit the cell, the film is strained by over 7% in one direction, far more than a thick film would hold. The work to part is that strained film's, while the metal's surface energy, which sets the contact angle and caps the work of adhesion, is the unstrained one."], "work_of_adhesion_J_per_m2": 1.09, "work_to_part_J_per_m2": 1.09, "work_to_part_before_sides_relax_J_per_m2": 1.53, "work_to_part_by_PET_MAD_J_per_m2": 0.67, "given_back_as_sides_relax_J_per_m2": {"film": 0.08, "ceramic": 0.36}, "contact_angle_degrees": 129, "metal_surface_energy_J_per_m2": 2.91, "ceramic_surface_energy_mean_of_both_faces_J_per_m2": 1.28, "first_layer_above_highest_ceramic_atom_angstrom": 2.0, "first_layer_to_nearest_ceramic_atom": {"Ir–O": {"least_angstrom": 2.03, "mean_angstrom": 2.78, "film_atoms": 18, "film_atoms_near_the_least": 6, "near_means_within_angstrom": 0.35}, "Ir–Zr": {"least_angstrom": 3.1, "mean_angstrom": 3.64, "film_atoms": 18, "film_atoms_near_the_least": 6, "near_means_within_angstrom": 0.35}, "Ir–Si": {"least_angstrom": 3.27, "mean_angstrom": 3.65, "film_atoms": 18, "film_atoms_near_the_least": 10, "near_means_within_angstrom": 0.35}}, "in_the_top_angstrom_of_a_cell_of_the_bare_face": "2 O", "area_angstrom2": 118.6, "film_principal_strains": [0.0961, -0.0558], "angle_as_laid_between_film_shortest_in_plane_bond_and_face_shortest_repeat_degrees": 7.9, "k_mesh": [3, 2, 1], "electron_barrier_with_HSE06_edges_eV": 2.54, "ceramic_HSE06_gap_on_its_mesh_eV": 6.51, "barrier_range_over_the_middle_atoms_eV": 0.36, "barrier_definition": "The bulk's HSE06 conduction edge, lined up on the electrostatic potential at the slab's middle atoms, less the slab's r²SCAN+rVV10 Fermi level. The range is the span of those atoms' line-ups. That span is between single sites of a thin, relaxed slab, and isn't the mean's error. In 173 test designs the innermost atoms alone moved the mean by at most about 0.25 eV.", "bulk_HSE06_and_r2SCAN_edges_seconds_on_16_CPUs": 24, "structure_relaxed_by_PET_MAD": {"cell_angstrom": [[5.982, 6.607, 0.0], [-11.965, 6.607, 0.0], [0.0, 0.0, 28.546]], "elements": ["O", "O", "O", "O", "O", "O", "Zr", "Zr", "Zr", "Si", "Si", "Si", "O", "O", "O", "O", "O", "O", "Zr", "Zr", "Zr", "Si", "Si", "Si", "O", "O", "O", "O", "O", "O", "O", "O", "O", "O", "O", "O", "O", "O", "O", "O", "O", "O", "Zr", "Zr", "Zr", "Si", "Si", "Si", "O", "O", "O", "O", "O", "O", "Zr", "Zr", "Zr", "Si", "Si", "Si", "O", "O", "O", "O", "O", "O", "O", "O", "O", "O", "O", "O", "O", "O", "O", "O", "O", "O", "Zr", "Zr", "Zr", "Si", "Si", "Si", "O", "O", "O", "O", "O", "O", "Zr", "Zr", "Zr", "Si", "Si", "Si", "O", "O", "O", "O", "O", "O", "O", "O", "O", "O", "O", "O", "Ir", "Ir", "Ir", "Ir", "Ir", "Ir", "Ir", "Ir", "Ir", "Ir", "Ir", "Ir", "Ir", "Ir", "Ir", "Ir", "Ir", "Ir", "Ir", "Ir", "Ir", "Ir", "Ir", "Ir", "Ir", "Ir", "Ir", "Ir", "Ir", "Ir", "Ir", "Ir", "Ir", "Ir", "Ir", "Ir", "Ir", "Ir", "Ir", "Ir", "Ir", "Ir", "Ir", "Ir", "Ir", "Ir", "Ir", "Ir", "Ir", "Ir", "Ir", "Ir", "Ir", "Ir", "Ir", "Ir", "Ir", "Ir", "Ir", "Ir", "Ir", "Ir", "Ir", "Ir", "Ir", "Ir", "Ir", "Ir", "Ir", "Ir", "Ir", "Ir"], "positions_angstrom": [[-3.484, 8.258, 5.501], [-9.466, 8.258, 5.501], [2.499, 8.258, 5.501], [-8.482, 4.954, 5.5], [3.483, 4.954, 5.5], [-2.5, 4.954, 5.5], [-6.802, 4.954, 6.722], [-6.802, 11.561, 6.722], [-0.82, 4.954, 6.722], [-2.278, 8.258, 6.563], [-8.261, 8.258, 6.563], [-2.278, 1.65, 6.563], [-1.14, 9.449, 6.546], [-7.123, 9.449, 6.546], [-1.14, 2.841, 6.546], [-1.139, 7.068, 6.547], [-7.122, 7.068, 6.547], [4.843, 7.068, 6.547], [-5.164, 8.258, 6.723], [0.819, 1.65, 6.723], [0.819, 8.258, 6.723], [-3.704, 11.56, 6.563], [2.278, 4.953, 6.563], [-3.704, 4.953, 6.563], [-10.824, 6.144, 6.547], [1.141, 6.144, 6.547], [-4.842, 6.144, 6.547], [-4.843, 10.371, 6.546], [1.14, 3.763, 6.546], [-4.843, 3.763, 6.546], [-3.259, 8.258, 7.91], [-9.242, 8.258, 7.91], [2.723, 8.258, 7.91], [-8.704, 4.954, 7.909], [3.261, 4.954, 7.909], [-2.722, 4.954, 7.909], [-6.319, 4.955, 8.768], [-6.319, 11.562, 8.768], [-0.337, 4.955, 8.768], [-5.646, 8.26, 8.768], [0.336, 1.653, 8.768], [0.336, 8.26, 8.768], [-3.739, 8.259, 9.986], [-9.722, 8.259, 9.986], [2.243, 8.259, 9.986], [-5.235, 11.563, 9.986], [0.748, 4.956, 9.986], [-5.235, 4.956, 9.986], [-10.146, 6.174, 9.986], [1.818, 6.174, 9.986], [-4.164, 6.174, 9.986], [-4.164, 10.345, 9.986], [1.818, 3.737, 9.986], [-4.164, 3.737, 9.986], [-8.226, 4.956, 9.986], [3.739, 4.956, 9.986], [-2.244, 4.956, 9.986], [-0.748, 8.259, 9.986], [-6.73, 8.259, 9.986], [-0.748, 1.652, 9.986], [-1.819, 9.478, 9.986], [-7.801, 9.478, 9.986], [-1.819, 2.87, 9.986], [-1.819, 7.041, 9.986], [-7.801, 7.041, 9.986], [4.164, 7.041, 9.986], [-6.285, 4.943, 11.244], [-6.299, 11.586, 11.224], [-0.33, 4.954, 11.217], [-5.668, 8.236, 11.227], [0.304, 1.669, 11.245], [0.328, 8.263, 11.216], [-3.316, 8.255, 12.081], [-9.31, 8.229, 12.098], [2.684, 8.283, 12.083], [-8.638, 4.997, 12.085], [3.304, 4.955, 12.065], [-2.689, 4.94, 12.081], [-6.741, 4.95, 13.329], [-6.729, 11.559, 13.309], [-0.752, 4.969, 13.271], [-2.242, 8.274, 13.296], [-8.218, 8.284, 13.3], [-2.266, 1.63, 13.339], [-1.143, 9.475, 13.28], [-7.116, 9.47, 13.243], [-1.21, 2.87, 13.423], [-1.146, 7.073, 13.284], [-7.167, 7.042, 13.374], [4.838, 7.058, 13.35], [-5.241, 8.268, 13.3], [0.752, 1.662, 13.321], [0.742, 8.254, 13.262], [-3.76, 11.547, 13.271], [2.222, 4.948, 13.269], [-3.728, 4.982, 13.33], [-10.785, 6.185, 13.34], [1.132, 6.152, 13.258], [-4.844, 6.167, 13.352], [-4.848, 10.353, 13.215], [1.124, 3.747, 13.276], [-4.785, 3.744, 13.4], [-3.37, 8.298, 14.458], [-9.273, 8.464, 14.505], [2.537, 8.089, 14.447], [-8.682, 4.783, 14.475], [3.35, 4.943, 14.424], [-2.557, 5.124, 14.444], [-6.027, 11.282, 16.381], [-4.345, 13.4, 16.584], [-6.933, 13.744, 16.522], [-9.629, 14.2, 16.503], [-12.399, 14.494, 16.547], [-2.565, 15.492, 16.543], [-5.194, 15.922, 16.618], [-7.739, 16.206, 16.615], [-10.197, 16.833, 16.632], [-12.705, 17.193, 16.5], [-3.357, 10.961, 16.476], [-2.772, 18.235, 16.466], [-5.483, 18.62, 16.457], [-8.263, 18.834, 16.477], [-10.975, 19.326, 16.525], [-1.609, 13.065, 16.578], [-9.12, 21.419, 16.527], [0.123, 15.251, 16.558], [-4.935, 10.259, 18.605], [-3.129, 12.364, 18.731], [-5.828, 12.718, 18.72], [-8.502, 13.066, 18.673], [-11.145, 13.498, 18.673], [-1.272, 14.574, 18.714], [-3.923, 14.934, 18.738], [-6.549, 15.285, 18.749], [-9.165, 15.646, 18.744], [-11.757, 16.059, 18.708], [-14.35, 16.375, 18.63], [-1.634, 17.158, 18.567], [-4.289, 17.578, 18.616], [-6.963, 17.929, 18.64], [-9.712, 18.289, 18.725], [-12.412, 18.633, 18.735], [-7.924, 20.367, 18.638], [-10.561, 20.838, 18.694], [-3.971, 9.145, 20.832], [-1.977, 11.347, 20.832], [-4.636, 11.714, 20.832], [-7.295, 12.082, 20.832], [-9.954, 12.449, 20.832], [0.017, 13.55, 20.832], [-2.642, 13.917, 20.832], [-5.301, 14.284, 20.832], [-7.96, 14.651, 20.832], [-10.618, 15.018, 20.832], [-13.277, 15.385, 20.832], [-0.648, 16.119, 20.832], [-3.307, 16.486, 20.832], [-5.966, 16.854, 20.832], [-8.624, 17.221, 20.832], [-11.283, 17.588, 20.832], [-6.63, 19.423, 20.832], [-9.289, 19.79, 20.832], [-6.187, 11.103, 23.046], [-4.193, 13.305, 23.046], [-6.852, 13.672, 23.046], [-9.511, 14.039, 23.046], [-12.17, 14.406, 23.046], [-2.199, 15.508, 23.046], [-4.858, 15.875, 23.046], [-7.516, 16.242, 23.046], [-10.175, 16.609, 23.046], [-12.834, 16.976, 23.046], [-3.528, 10.736, 23.046], [-2.864, 18.077, 23.046], [-5.522, 18.444, 23.046], [-8.181, 18.811, 23.046], [-10.84, 19.178, 23.046], [-1.534, 12.938, 23.046], [-8.846, 21.381, 23.046], [0.46, 15.141, 23.046]]}, "structure_relaxed_by_DFT": {"cell_angstrom": [[5.982, 6.607, 0.0], [-11.965, 6.607, 0.0], [0.0, 0.0, 28.546]], "elements": ["O", "O", "O", "O", "O", "O", "Zr", "Zr", "Zr", "Si", "Si", "Si", "O", "O", "O", "O", "O", "O", "Zr", "Zr", "Zr", "Si", "Si", "Si", "O", "O", "O", "O", "O", "O", "O", "O", "O", "O", "O", "O", "O", "O", "O", "O", "O", "O", "Zr", "Zr", "Zr", "Si", "Si", "Si", "O", "O", "O", "O", "O", "O", "Zr", "Zr", "Zr", "Si", "Si", "Si", "O", "O", "O", "O", "O", "O", "O", "O", "O", "O", "O", "O", "O", "O", "O", "O", "O", "O", "Zr", "Zr", "Zr", "Si", "Si", "Si", "O", "O", "O", "O", "O", "O", "Zr", "Zr", "Zr", "Si", "Si", "Si", "O", "O", "O", "O", "O", "O", "O", "O", "O", "O", "O", "O", "Ir", "Ir", "Ir", "Ir", "Ir", "Ir", "Ir", "Ir", "Ir", "Ir", "Ir", "Ir", "Ir", "Ir", "Ir", "Ir", "Ir", "Ir", "Ir", "Ir", "Ir", "Ir", "Ir", "Ir", "Ir", "Ir", "Ir", "Ir", "Ir", "Ir", "Ir", "Ir", "Ir", "Ir", "Ir", "Ir", "Ir", "Ir", "Ir", "Ir", "Ir", "Ir", "Ir", "Ir", "Ir", "Ir", "Ir", "Ir", "Ir", "Ir", "Ir", "Ir", "Ir", "Ir", "Ir", "Ir", "Ir", "Ir", "Ir", "Ir", "Ir", "Ir", "Ir", "Ir", "Ir", "Ir", "Ir", "Ir", "Ir", "Ir", "Ir", "Ir"], "positions_angstrom": [[-3.484, 8.258, 5.501], [-9.466, 8.258, 5.501], [2.499, 8.258, 5.501], [-8.482, 4.954, 5.5], [3.483, 4.954, 5.5], [-2.5, 4.954, 5.5], [-6.802, 4.954, 6.722], [-6.802, 11.561, 6.722], [-0.82, 4.954, 6.722], [-2.278, 8.258, 6.563], [-8.261, 8.258, 6.563], [-2.278, 1.65, 6.563], [-1.14, 9.449, 6.546], [-7.123, 9.449, 6.546], [-1.14, 2.841, 6.546], [-1.139, 7.068, 6.547], [-7.122, 7.068, 6.547], [4.843, 7.068, 6.547], [-5.164, 8.258, 6.723], [0.819, 1.65, 6.723], [0.819, 8.258, 6.723], [-3.704, 11.56, 6.563], [2.278, 4.953, 6.563], [-3.704, 4.953, 6.563], [-10.824, 6.144, 6.547], [1.141, 6.144, 6.547], [-4.842, 6.144, 6.547], [-4.843, 10.371, 6.546], [1.14, 3.763, 6.546], [-4.843, 3.763, 6.546], [-3.259, 8.258, 7.91], [-9.242, 8.258, 7.91], [2.723, 8.258, 7.91], [-8.704, 4.954, 7.909], [3.261, 4.954, 7.909], [-2.722, 4.954, 7.909], [-6.319, 4.955, 8.768], [-6.319, 11.562, 8.768], [-0.337, 4.955, 8.768], [-5.646, 8.26, 8.768], [0.336, 1.653, 8.768], [0.336, 8.26, 8.768], [-3.739, 8.259, 9.986], [-9.722, 8.259, 9.986], [2.243, 8.259, 9.986], [-5.235, 11.563, 9.986], [0.748, 4.956, 9.986], [-5.235, 4.956, 9.986], [-10.146, 6.174, 9.986], [1.818, 6.174, 9.986], [-4.164, 6.174, 9.986], [-4.164, 10.345, 9.986], [1.818, 3.737, 9.986], [-4.164, 3.737, 9.986], [-8.226, 4.956, 9.986], [3.739, 4.956, 9.986], [-2.244, 4.956, 9.986], [-0.748, 8.259, 9.986], [-6.73, 8.259, 9.986], [-0.748, 1.652, 9.986], [-1.819, 9.478, 9.986], [-7.801, 9.478, 9.986], [-1.819, 2.87, 9.986], [-1.819, 7.041, 9.986], [-7.801, 7.041, 9.986], [4.164, 7.041, 9.986], [-6.294, 4.944, 11.225], [-6.308, 11.589, 11.206], [-0.342, 4.95, 11.195], [-5.662, 8.233, 11.211], [0.311, 1.67, 11.226], [0.339, 8.265, 11.196], [-3.318, 8.258, 12.05], [-9.31, 8.226, 12.072], [2.685, 8.287, 12.063], [-8.64, 5.002, 12.057], [3.301, 4.953, 12.036], [-2.694, 4.94, 12.057], [-6.758, 4.945, 13.327], [-6.737, 11.555, 13.316], [-0.757, 4.974, 13.259], [-2.232, 8.274, 13.254], [-8.217, 8.284, 13.273], [-2.265, 1.623, 13.321], [-1.142, 9.479, 13.23], [-7.123, 9.472, 13.197], [-1.217, 2.871, 13.398], [-1.141, 7.073, 13.222], [-7.177, 7.037, 13.364], [4.841, 7.056, 13.314], [-5.238, 8.278, 13.313], [0.758, 1.667, 13.323], [0.74, 8.252, 13.262], [-3.769, 11.549, 13.238], [2.211, 4.949, 13.233], [-3.735, 4.991, 13.309], [-10.781, 6.193, 13.315], [1.126, 6.154, 13.203], [-4.852, 6.172, 13.323], [-4.85, 10.352, 13.165], [1.122, 3.744, 13.237], [-4.779, 3.743, 13.377], [-3.353, 8.283, 14.421], [-9.286, 8.46, 14.471], [2.524, 8.055, 14.418], [-8.69, 4.77, 14.439], [3.337, 4.948, 14.392], [-2.541, 5.156, 14.405], [-6.056, 11.275, 16.328], [-4.352, 13.386, 16.518], [-6.934, 13.743, 16.476], [-9.645, 14.195, 16.459], [-12.403, 14.499, 16.482], [-2.544, 15.488, 16.471], [-5.172, 15.966, 16.552], [-7.733, 16.183, 16.527], [-10.182, 16.831, 16.566], [-12.694, 17.182, 16.426], [-3.373, 10.939, 16.426], [-2.79, 18.216, 16.42], [-5.485, 18.632, 16.403], [-8.246, 18.832, 16.416], [-10.962, 19.319, 16.473], [-1.595, 13.049, 16.505], [-9.095, 21.423, 16.47], [0.157, 15.265, 16.487], [-4.948, 10.244, 18.526], [-3.11, 12.368, 18.637], [-5.814, 12.701, 18.638], [-8.484, 13.076, 18.603], [-11.124, 13.486, 18.603], [-1.243, 14.556, 18.632], [-3.882, 14.936, 18.663], [-6.518, 15.265, 18.653], [-9.147, 15.653, 18.664], [-11.761, 16.023, 18.622], [-14.359, 16.357, 18.561], [-1.649, 17.146, 18.505], [-4.294, 17.574, 18.537], [-6.983, 17.902, 18.572], [-9.709, 18.287, 18.644], [-12.406, 18.615, 18.648], [-7.898, 20.361, 18.564], [-10.526, 20.838, 18.625], [-3.951, 9.139, 20.753], [-1.957, 11.342, 20.753], [-4.616, 11.709, 20.753], [-7.275, 12.076, 20.753], [-9.934, 12.443, 20.753], [0.037, 13.544, 20.753], [-2.622, 13.911, 20.753], [-5.281, 14.278, 20.753], [-7.94, 14.645, 20.753], [-10.598, 15.012, 20.753], [-13.257, 15.38, 20.753], [-0.628, 16.114, 20.753], [-3.286, 16.481, 20.753], [-5.945, 16.848, 20.753], [-8.604, 17.215, 20.753], [-11.263, 17.582, 20.753], [-6.61, 19.417, 20.753], [-9.269, 19.784, 20.753], [-6.167, 11.097, 22.967], [-4.173, 13.3, 22.967], [-6.832, 13.667, 22.967], [-9.491, 14.034, 22.967], [-12.149, 14.401, 22.967], [-2.179, 15.502, 22.967], [-4.838, 15.869, 22.967], [-7.496, 16.236, 22.967], [-10.155, 16.603, 22.967], [-12.814, 16.97, 22.967], [-3.508, 10.73, 22.967], [-2.843, 18.072, 22.967], [-5.502, 18.439, 22.967], [-8.161, 18.806, 22.967], [-10.82, 19.173, 22.967], [-1.514, 12.932, 22.967], [-8.826, 21.375, 22.967], [0.48, 15.135, 22.967]]}, "run_times": ["search of a film's placings with PET-MAD (180 atoms): 247 s on 16 vCPUs (AMD EPYC).", "r²SCAN+rVV10 relaxation of a slab, 5 runs (72 to 180 atoms): 47 to 563 s each on 16 vCPUs (AMD EPYC, Intel Xeon).", "r²SCAN+rVV10 levels of a slab (180 atoms): 207 s on 16 vCPUs (Intel Xeon)."]}